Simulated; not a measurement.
{"formula": "Bi2O2(TeO3)", "space_group": "Aem2", "property": "relaxed structure and formation energy", "method": {"name": "r²SCAN+rVV10", "program": "dft", "known_error": "On layered crystals in our tests, it missed measured formation enthalpies by 0.08 eV per atom and volumes by 1.9% on average. Its competing phases and elements may have used one too. Put on one zero, their energies agreed within 0.13 meV per atom in nine of ten, but about one magnetic run in fifty ended in another state."}, "notes": ["The values with spin–orbit coupling rest on a further run, with no atom moved. All the others leave it out. In our tests on four compounds of Pb, formation energies lay 0.12 eV per atom below measured enthalpies on average without the coupling, and 0.03 below with it.", "The hull is built from a list of measured and predicted phases of these elements, in the same method. Most of those were relaxed by a learned potential and then loosely by DFT, which in a few left the potential's cell as it was.", "Without spin–orbit coupling, which lowers free atoms of Tl, Pb, Bi and Po, the cohesive energy is too high.", "A label such as Bi1 counts that element's sites, in the structure's order.", "The formation energy is relative to rhombohedral Bi, trigonal Te and O₂ molecules.", "Our list of phases has no other structure of this formula, so none was compared.", "Without spin–orbit coupling, a wide gap in r²SCAN+rVV10 of an oxide of Bi is typically within about 10% of the measured edge of absorption."], "values": {"formation_energy_eV_per_atom": -1.327, "energy_above_hull_meV_per_atom": 0, "cohesive_energy_eV_per_atom": 4.06, "band_gap_eV": 2.48, "gap_is_direct": true, "least_direct_gap_eV": 2.48, "density_g_per_cm3": 7.97, "volume_Å3_per_atom": 16.3, "magnetic_order": "none", "formation_energy_with_spin_orbit_eV_per_atom": -1.205, "band_gap_with_spin_orbit_eV": 2.41, "least_direct_gap_with_spin_orbit_eV": 2.41, "dimensions_of_bonding": 2, "is_polar": true, "nearest_neighbours_Å": {"Te–O": 1.87, "Bi–O": 2.06}, "neighbours": {"Bi1": "7 O (3 at 2.15 to 2.18 and 4 at 2.77 to 2.82 Å) [BiO₃ trigonal pyramid]", "Bi2": "5 O (1 at 2.06, 2 at 2.35 and 2 at 2.39 Å)", "Bi3": "8 O at 2.18 to 3.02 Å", "Te": "3 O (2 at 1.87 and 1 at 1.88 Å) [TeO₃ trigonal pyramid]", "O1": "4 Bi (2 at 2.18 and 2 at 2.50 Å, the nearest two 119° apart)", "O2": "4 Bi (1 at 2.06, 1 at 2.18 and 2 at 3.02 Å, the nearest two 139° apart)", "O3": "4 Bi (3 at 2.15 to 2.27 and 1 at 2.77 Å)", "O4": "1 Te at 1.87 Å and 2 Bi at 2.49 and 2.72 Å", "O5": "1 Te at 1.87 Å and 3 Bi (1 at 2.35, 1 at 2.82 and 1 at 2.98 Å)", "O6": "1 Te at 1.88 Å and 1 Bi at 2.39 Å (Te–O–Bi 139°)"}, "shortest_distances_of_other_pairs_Å": {"Bi–Bi": 3.72}, "lowest_mixture_of_other_formulas": [{"formula": "Bi6Te2O15", "space_group": "Pnma", "share_of_atoms": 0.616, "formation_energy_eV_per_atom": -1.367}, {"formula": "Bi2O(TeO3)2", "space_group": "Pbcn", "share_of_atoms": 0.295, "formation_energy_eV_per_atom": -1.289, "structure_is_from": "the Materials Project"}, {"formula": "Bi2O2Te", "space_group": "I4/mmm", "share_of_atoms": 0.089, "formation_energy_eV_per_atom": -1.018, "structure_is_from": "the Materials Project"}], "energy_above_that_mixture_meV_per_atom": -14}, "measured": ["Measured at an unlisted temperature: a = 11.602 Å, b = 16.461 Å and c = 5.523 Å (Mercurio et al., Materials Chemistry and Physics, 1983; COD 9013141). The relaxed volume is 1.1% smaller. In the measured cell, the relaxed fractional coordinates put every atom within 0.25 Å of its measured place. One Bi atom's 3 nearest O in the measured crystal lie at a mean of 2.00 Å, and in the relaxed one the same atoms lie at a mean of 2.16 Å. Either the calculation or the measurement may be at fault, since published coordinates are often much less sure than the cell.", "Measured: band gap 3.21 eV.", "Measured: density 7.78 g/cm³ (smirnite, specific gravity).", "Measured: volume 16.48 Å³/atom (diffraction)."], "structure": {"cell": {"a": 11.542, "b": 16.442, "c": 5.497}, "sites": [["Bi", "4c", 0.1208, 0.25, 0], ["Bi", "4c", 0.3763, 0.25, 0.4822], ["Bi", "8d", 0.1088, 0.085, 0.4682], ["Te", "8d", 0.3685, 0.0797, 0.9602], ["O", "4a", 0, 0, 0.2671], ["O", "4c", 0.2095, 0.25, 0.3492], ["O", "8d", 0.0186, 0.1606, 0.1884], ["O", "8d", 0.2349, 0.0454, 0.1216], ["O", "8d", 0.2965, 0.1593, 0.7682], ["O", "8d", 0.4336, 0.1449, 0.2061]], "relaxed_in": "r²SCAN+rVV10", "before_relaxation": {"source": "a measured one from the Crystallography Open Database", "space_group": "Aem2", "cell": {"a": 11.602, "b": 16.461, "c": 5.523}, "sites": [["Bi", "4c", 0.1226, 0.25, 0], ["Bi", "4c", 0.3753, 0.25, 0.4851], ["Bi", "8d", 0.1081, 0.0855, 0.4555], ["Te", "8d", 0.3664, 0.0804, 0.9788], ["O", "4a", 0, 0, 0.2828], ["O", "4c", 0.206, 0.25, 0.3088], ["O", "8d", 0.029, 0.158, 0.1388], ["O", "8d", 0.231, 0.042, 0.1188], ["O", "8d", 0.3, 0.161, 0.7588], ["O", "8d", 0.429, 0.149, 0.1878]]}}, "notes_on_the_results": {"notes": ["DFT reaches this structure both by itself and after a learned potential has taken the relaxation's first steps. No distortion of lower symmetry was looked for, except any that an order of spins or orbitals brings, so the crystal may be unstable against one.", "Through its 7 O, Bi1 shares edges with 9 Bi, and corners with 1 Bi and 2 Te. Through its 5 O, Bi2 shares edges with 3 Bi, and corners with 1 Bi (Bi–O–Bi 139°) and 4 Te. Through its 8 O, Bi3 shares edges with 9 Bi, and corners with 1 Bi and 3 Te. Through its 3 O, Te shares corners with 6 Bi.", "The strongest bonds, judged by their lengths, form layers, and the shortest contact between those is Te–O at 2.88 Å.", "The relaxed crystal is itself among the listed phases, one from the Materials Project, and the Materials Project or the COD lists a sample in its space group.", "No moments survive from a start with parallel spins.", "The band gap is direct, at the zone-boundary point k = (0.5, 1, 0). Here k is in the reciprocal axes of the conventional cell."]}, "run_times": {"relaxation_and_ground_state": ["The learned potential PET-MAD, first guess at the structure, which DFT may not use (32 atoms): 14 s on 4 vCPUs (AMD EPYC).", "r²SCAN+rVV10 single point, 2 runs (32 atoms, 16 k-points, spin-polarised): 3 to 4 s each on one H100 GPU.", "r²SCAN+rVV10 single point (32 atoms, 12 k-points): 18 s on 4 vCPUs (Intel Xeon 6975P-C).", "r²SCAN+rVV10 relaxation, 2 runs (32 atoms): 41 s (12 k-points, 8 steps) and 3.3 min (16 k-points, 11 steps) on 4 vCPUs.", "r²SCAN+rVV10 relaxation (32 atoms, 96 k-points, 2 steps): 40 s on 16 vCPUs (Intel Xeon).", "r²SCAN+rVV10 single point with band energies (32 atoms, 24 k-points, bands at 28 k-points): 15 s on 16 vCPUs (AMD EPYC).", "r²SCAN+rVV10 single point with band energies (32 atoms, 24 k-points, bands at 9 k-points): 31 s on 4 vCPUs (AMD EPYC).", "r²SCAN+rVV10+SOC single point with band energies (32 atoms, 12 k-points, bands at 10 k-points): 1.9 min on 4 vCPUs (Intel Xeon 6975P-C).", "Together these used 42 vCPU-minutes and 7 s of an H100."]}}